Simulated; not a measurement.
{"formula": "Pd2PtAg2Au2", "space_group": "C2/m", "property": "electric field gradients and quadrupole couplings", "method": {"name": "r²SCAN", "program": "our DFT code", "known_error": "These runs use's own PAW data, which differ from the ground state's."}, "notes": ["The gradients are for atoms at rest. Vzz is the tensor's principal value of largest size. A coupling is the size of eQVzz/h, for the isotope's tabulated quadrupole moment Q (Stone, IAEA, INDC(NDS)-0833, 2021).", "Spin–orbit coupling is left out, which can move the gradients at and beside Pt and Au. In our tests it moved some heavy elements' by next to nothing, and Bi's in Bi₂Se₃ by over half.", "We haven't compared a gradient at Pt with measurement, so the known error doesn't cover it."], "caution": "Some of these results are doubtful; see the notes after them.", "values": {"sites": {"Pd": {"Vzz_1e21_V_per_m2": 1.36, "asymmetry": 0.32, "isotope": "105Pd", "quadrupole_coupling_size_MHz": 21.8, "highest_NQR_line_MHz": 6.4}, "Pt": {"Vzz_1e21_V_per_m2": -4.7, "asymmetry": 0.69}, "Ag": {"Vzz_1e21_V_per_m2": 1.53, "asymmetry": 0.52}, "Au": {"Vzz_1e21_V_per_m2": -5.2, "asymmetry": 0.17, "Vzz_axis": "along its bonds to Pd and Pt", "isotope": "197Au", "quadrupole_coupling_size_MHz": 68.8, "highest_NQR_line_MHz": 34.5}}}, "structure": {"cell": {"a": 8.921, "b": 4.076, "c": 6.344, "beta": 98.57}, "sites": [["Pd", "4i", 0.283, 0, 0.8611], ["Pt", "2a", 0, 0, 0], ["Ag", "4i", 0.4308, 0, 0.2798], ["Au", "4i", 0.1443, 0, 0.423]], "relaxed_in": "r²SCAN", "starting_structure": "a calculated one from the Alexandria database"}, "ground_state": {"method": "r²SCAN", "program": "our DFT code", "energy_above_hull_meV_per_atom": 39, "magnetic_order": "none"}, "notes_on_the_results": {"notes": ["By Löwdin's projections in our DFT code, Au's d orbitals hold 9.77 electrons, and dxy + dx²−y² − (dxz + dyz)/2 − dz² is +0.02, with z along the axis of Vzz. These counts move charge from anions to cations, so they compare only between sites with like neighbours, and to about 0.03 electron. A positive imbalance makes Vzz more positive, but uneven p orbitals, which aren't counted, often outweigh it.", "The gradient at Pd and Pt is what is left of large parts that cancel. In our repeats of gradients over 0.3 × 10²¹ V/m² that passed our other checks, our DFT code's and VASP's sizes differed by over a quarter at 3 of 36 sites of Pd.", "The gradient at Au is less sure than the known error says. Those of linear gold(I) were 11 to 38% too small, and those of square-planar gold(III) up to 1.9 mm/s off, most of all where the measured one is near zero.", "At Pd, Pt and Ag, a coarser mesh of k-points may change the gradient by up to a quarter, or by 0.04 × 10²¹ V/m² where it is small."]}, "run_times": {"this_property": ["Our DFT code, r²SCAN single point with electric field gradients (7 atoms, 3,520 k-points): 38 s on 16 vCPUs (Intel Xeon).", "Our DFT code, r²SCAN single point with electric field gradients on a coarser k-mesh as a check (7 atoms, 1,600 k-points): 2.5 min on 4 vCPUs (Intel Xeon).", "Our DFT code, r²SCAN single point (7 atoms, 784 k-points): 15 s on 16 vCPUs (AMD EPYC).", "Together these used 24 vCPU-minutes."]}}